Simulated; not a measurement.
{"formula": "HfTiW14", "space_group": "Cmmm", "property": "relaxed structure and formation energy", "method": {"name": "r²SCAN", "program": "dft", "known_error": "On alloys and other crystals with few anions or none in our tests, it missed measured formation enthalpies by 0.05 eV per atom and volumes by 1.5% on average. Its competing phases and elements may have used any of our builds. Put on one zero, their energies agreed within 0.13 meV per atom in nine of ten, but about one magnetic run in fifty ended in another state."}, "notes": ["A learned potential took the relaxation's first steps, and DFT finished it. No distortion of lower symmetry was looked for, except any that an order of spins or orbitals brings, so the crystal may be unstable against one.", "The values with spin–orbit coupling rest on a further run, with no atom moved. All the others leave it out.", "The hull is built from a list of measured and predicted phases of these elements, in the same method. Most of those were relaxed by a learned potential and then loosely by DFT, which in a few left the potential's cell as it was.", "In our tests the cohesive energies of 22 transition metals missed by 0.4 eV per atom on average, and a compound carries its elements' errors in proportion.", "The states at the Fermi level are averaged over about 0.1 eV.", "A label such as W1 counts that element's sites, in the structure's order.", "The formation energy is relative to hcp Hf, ω-Ti (lower in r²SCAN than its usual form) and bcc W.", "Our list of phases has no other structure of this formula, so none was compared."], "structure": {"cell": {"a": 6.354, "b": 9.017, "c": 8.999}, "sites": [["Hf", "2a", 0, 0, 0], ["Ti", "2b", 0.5, 0, 0], ["W", "2c", 0.5, 0, 0.5], ["W", "2d", 0, 0, 0.5], ["W", "4e", 0.25, 0.25, 0], ["W", "4f", 0.25, 0.25, 0.5], ["W", "8n", 0, 0.2507, 0.25], ["W", "8o", 0.2521, 0, 0.2565]], "relaxed_in": "r²SCAN", "before_relaxation": {"source": "a calculated one from the Alexandria database", "space_group": "Cmmm", "cell": {"a": 6.365, "b": 9.058, "c": 9.059}, "sites": [["Hf", "2a", 0, 0, 0], ["Ti", "2b", 0.5, 0, 0], ["W", "2c", 0.5, 0, 0.5], ["W", "2d", 0, 0, 0.5], ["W", "4e", 0.25, 0.25, 0], ["W", "4f", 0.25, 0.25, 0.5], ["W", "8n", 0, 0.2506, 0.25], ["W", "8o", 0.252, 0, 0.2555]]}}, "values": {"formation_energy_eV_per_atom": -0.009, "energy_above_hull_meV_per_atom": 61, "cohesive_energy_eV_per_atom": 7.67, "band_gap_eV": 0.0, "states_at_fermi_level_per_eV_per_atom": 0.38, "unenhanced_sommerfeld_coefficient_mJ_per_K2_per_mol_of_atoms": 0.88, "density_g_per_cm3": 18.04, "volume_Å3_per_atom": 16.11, "magnetic_order": "none", "formation_energy_with_spin_orbit_eV_per_atom": -0.003, "band_gap_with_spin_orbit_eV": 0.0, "states_at_fermi_level_with_spin_orbit_per_eV_per_atom": 0.37, "dimensions_of_bonding": 3, "is_polar": false, "nearest_neighbours_Å": {"W–W": 2.7, "Hf–W": 2.76, "Ti–W": 2.76}, "neighbours": {"Hf": "12 W (4 at 2.76, 4 at 2.81 and 4 at 3.19 Å) and 2 Ti at 3.18 Å", "Ti": "12 W (4 at 2.76, 4 at 2.79 and 4 at 3.18 Å) and 2 Hf at 3.18 Å", "W1, W2 and W4": "14 W (8 at 2.70 to 2.76 and 6 at 3.14 to 3.19 Å)", "W3": "10 W (4 at 2.75, 2 at 3.18 and 4 at 3.23 Å), 2 Hf at 2.76 Å and 2 Ti at 2.76 Å", "W5": "12 W (8 at 2.75 to 2.77 and 4 at 3.18 to 3.19 Å), 1 Ti at 3.18 Å and 1 Hf at 3.19 Å", "W6": "12 W (6 at 2.70 to 2.77 and 6 at 3.14 to 3.23 Å), 1 Ti at 2.79 Å and 1 Hf at 2.81 Å"}, "lowest_mixture_of_other_formulas": [{"formula": "TiW15", "space_group": "Pm-3m", "share_of_atoms": 0.571, "formation_energy_eV_per_atom": -0.043, "structure_is_from": "our own calculations"}, {"formula": "TiW8", "space_group": "I4/mmm", "share_of_atoms": 0.241, "formation_energy_eV_per_atom": -0.06, "structure_is_from": "OQMD"}, {"formula": "HfW2", "space_group": "Fd-3m", "share_of_atoms": 0.188, "formation_energy_eV_per_atom": -0.166, "structure_is_from": "the Materials Project"}], "energy_above_that_mixture_meV_per_atom": 61}, "notes_on_the_results": {"notes": ["No lower state came from starting with parallel spins."]}, "run_times": {"relaxation_and_ground_state": ["The learned potential PET-MAD, first guess at the structure, which DFT may not use (16 atoms): 13 s on 4 vCPUs (AMD EPYC).", "r²SCAN single point, 2 runs (16 atoms): 32 s (144 k-points, light settings) and 58 s (32 k-points, spin-polarised) on 4 vCPUs (Intel Xeon).", "r²SCAN single point, 3 runs (16 atoms): from 13 s (144 k-points, spin-polarised, light settings) to 34 s (864 k-points) on 16 vCPUs, summing to 62 s.", "r²SCAN relaxation (16 atoms, 144 k-points, 5 steps): 15 s on 16 vCPUs (Intel Xeon).", "r²SCAN single point with band energies (16 atoms, 180 k-points, bands at 154 k-points): 14 s on 16 vCPUs (AMD EPYC).", "r²SCAN single point with density of states (16 atoms, 108 k-points, 864-point k-mesh for the density of states): 30 s on 16 vCPUs (Intel Xeon).", "r²SCAN+SOC single point with density of states (16 atoms, 108 k-points, 864-point k-mesh for the density of states): 96 s on 16 vCPUs (Intel Xeon).", "Together these used 65 vCPU-minutes."]}}